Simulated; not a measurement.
{"formula": "In3GaSn", "space_group": "P2_1/m", "property": "Mössbauer parameters", "of": {"nucleus": "119Sn"}, "method": {"name": "r²SCAN", "program": "dft", "known_error": "In our tests its isomer shifts missed 27 measured ones by 0.12 mm/s on average, and its splittings were typically a quarter off, and too large for tin(II)."}, "notes": ["The parameters are for atoms at rest. Velocities are for the γ ray of 23.87 keV. The splitting has the sign of eQVzz, for the excited level's tabulated quadrupole moment Q of −132 mb (Stone, IAEA, INDC(NDS)-0833, 2021).", "The isomer shift is against CaSnO₃ or SnO₂, from the density at the nucleus by a straight line that is fitted to the measured shifts of 27 sites. How well it ranks similar crystals hasn't been tested.", "Spin–orbit coupling is left out, which can move the gradients at and beside In and Sn. In our tests it moved some heavy elements' by next to nothing, and Bi's in Bi₂Se₃ by over half.", "The remaining notes are on the crystal's structure and ground state.", "r²SCAN puts grey tin, the reference for Sn, about 0.1 eV per atom too far below white tin, the metal (against the real difference in Mehl et al., arXiv:2010.07168). So a metal's formation energy can be about 0.1 eV too high for each Sn atom, as our fit to measured intermetallics also finds, with a wide scatter. That changes its energy above the hull only where elemental Sn is a competing phase."], "caution": "The crystal's structure or ground state is in some doubt; see the notes after the results.", "values": {"sites": {"Sn": {"isomer_shift_mm_per_s": 2.79, "quadrupole_splitting_mm_per_s": 0.3, "Vzz_1e21_V_per_m2": -3.36, "asymmetry": 0.63, "Vzz_axis": "towards a neighbouring Ga"}}}, "structure": {"cell": {"a": 4.265, "b": 6.572, "c": 9.288, "beta": 102.75}, "sites": [["In", "2e", 0.2176, 0.25, 0.4347], ["In", "4f", 0.3922, -0.0163, 0.7853], ["Ga", "2e", 0.8239, 0.25, 0.6489], ["Sn", "2e", 0.9834, 0.25, 0.9738]], "relaxed_in": "r²SCAN", "starting_structure": "a calculated one from the Alexandria database"}, "ground_state": {"method": "r²SCAN", "program": "dft", "energy_above_hull_meV_per_atom": 75, "magnetic_order": "none"}, "notes_on_the_results": {"notes": ["By Löwdin's projections, Sn's valence shell holds 1.57 s and 2.30 p electrons, of which the p orbital along the axis of Vzz holds 0.77 electrons, and the two across it 0.76 each on average. These counts move charge from anions to cations, so they compare only between sites with like neighbours, and to about 0.03 electron. In our tests an imbalance of under 0.2 electron followed the gradient poorly. In a few test crystals an s electron was worth about +3.6 mm/s of shift, and a p electron −0.4.", "The remaining notes are on the crystal's structure and ground state.", "The crystal's relaxation moved far from the starting structure."]}, "run_times": {"this_property": ["r²SCAN single point with electric field gradients, 2 runs (10 atoms): 18 s (768 k-points) and 45 s (1,596 k-points) on 16 vCPUs.", "r²SCAN single point (10 atoms, 360 k-points): 11 s on 16 vCPUs (AMD EPYC).", "Together these used 20 vCPU-minutes."]}}